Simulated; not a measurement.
{"formula": "Rh7Ga3", "space_group": "C2/m", "property": "orbital make-up of the electronic states", "method": {"name": "r²SCAN, with Löwdin's projections of the states", "program": "our DFT code", "known_error": "In our tests on 61 crystals, our DFT code and VASP agreed within 0.05 eV on a centre and 1 point on a share nine times in ten, but another choice of orbitals often changes a share by 10 to 60% of itself, and typically moves a centre by 0.1 eV, or by 0.3 for an early metal's d and 0.7 for a metal's p."}, "notes": ["Our DFT code projects the states on free atoms' orbitals, made orthogonal by Löwdin's method, and our own script averages over energy, so counts and shares are approximate.", "A shell's centre is the mean energy of the middle 80% of its filled states, over all its element's atoms, and its marks are the means around their 10% and 90% points. Its count includes its share of the bonds, so a formally empty shell has one too.", "Energies are from the Fermi level, and states are counted down to −12 eV, or −17 for Ga 4s and Ga 4p. A shell may have gaps between its marks, so its centre is a mean and needn't be a level. Weight in a distant band can pull a mark far out, and the centre too.", "Densities of states are of both spins, and are converged to about 5%, except beside narrow peaks and in dips. Those at the Fermi level are averaged over about 0.1 eV, so beside a steep edge they take in its tail.", "The rest of the states lies in shells that aren't named, such as most elements' outer s, or in no orbital, as between the atoms. Most metals' empty p shells aren't projected on, so their neighbours' counts and shares take in part of that weight."], "values": {"filled_shells": {"Rh 4d": {"electrons_per_atom": 8.3, "centre_eV": -2.6, "lower_mark_eV": -4.9, "upper_mark_eV": -0.7}, "Ga 4s": {"electrons_per_atom": 1.1, "centre_eV": -7.37, "lower_mark_eV": -8.9, "upper_mark_eV": -2.5}, "Ga 4p": {"electrons_per_atom": 2.1, "centre_eV": -3.91, "lower_mark_eV": -6.4, "upper_mark_eV": -1.3}}, "states_at_the_fermi_level_per_eV_per_atom": 0.64, "mean_states_per_eV_per_atom_in_ranges_from_the_fermi_level": {"−1.5 to 0 eV": 1.26, "−0.3 to 0 eV": 0.77, "0 to 0.3 eV": 0.78, "0 to 1.5 eV": 0.54}, "shares_at_the_fermi_level_percent": {"Rh 4d": 88, "Ga 4p": 5, "Ga 4s": 2, "the rest": 5}, "states_at_the_fermi_level_per_eV_per_atom_of_its_element": {"Rh 4d": 0.81, "Ga 4s": 0.047, "Ga 4p": 0.1}}, "structure": {"cell": {"a": 13.302, "b": 4.115, "c": 5.216, "beta": 105.08}, "sites": [["Rh", "2a", 0, 0, 0], ["Rh", "4i", 0.2059, 0, 0.645], ["Rh", "4i", 0.3797, 0, 0.1143], ["Rh", "4i", 0.4167, 0, 0.6394], ["Ga", "2c", 0, 0, 0.5], ["Ga", "4i", 0.1934, 0, 0.1562]], "relaxed_in": "r²SCAN", "starting_structure": "a calculated one from the Alexandria database"}, "ground_state": {"method": "r²SCAN", "program": "our DFT code", "energy_above_hull_meV_per_atom": 28, "magnetic_order": "none"}, "notes_on_the_results": {"notes": ["Within 1.5 eV of the Fermi level the density of states, per eV and atom and averaged over about 0.1 eV, is highest (1.62) at −1.30 eV. Within 1.5 eV of the Fermi level it is lowest (0.29) at the upper end of that range."]}, "run_times": {"this_property": ["Our DFT code, r²SCAN single point with density of states (10 atoms, 567 k-points, 3,757-point k-mesh for the density of states): 63 s on 16 vCPUs (AMD EPYC)."]}}